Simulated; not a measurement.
{"formula": "Hg4GeS6", "space_group": "Cc", "property": "relaxed structure and formation energy", "method": {"name": "r²SCAN+rVV10", "program": "dft"}, "notes": ["A learned potential took the relaxation's first steps, and DFT finished it. No distortion of lower symmetry was looked for, except any that an order of spins or orbitals brings, so the crystal may be unstable against one.", "The values with spin–orbit coupling rest on a further run, with no atom moved. All the others leave it out.", "The hull is built from a list of measured and predicted phases of these elements, in the same method. Most of those were relaxed by a learned potential and then loosely by DFT, which in a few left the potential's cell as it was.", "A label such as Hg1 counts that element's sites, in the structure's order.", "Our list of phases has no other structure of this formula, so none was compared.", "Without spin–orbit coupling, a narrow gap in r²SCAN+rVV10 of a compound of Sb, Te, Hg or Tl can be too wide as well as too narrow."], "caution": "Some of these results are doubtful; see the notes after them.", "values": {"formation_energy_eV_per_atom": -0.267, "energy_above_hull_meV_per_atom": 18, "cohesive_energy_eV_per_atom": 2.58, "band_gap_eV": 0.56, "gap_is_direct": true, "least_direct_gap_eV": 0.56, "density_g_per_cm3": 6.82, "volume_Å3_per_atom": 23.62, "magnetic_order": "none", "formation_energy_with_spin_orbit_eV_per_atom": -0.272, "band_gap_with_spin_orbit_eV": 0.55, "least_direct_gap_with_spin_orbit_eV": 0.55, "dimensions_of_bonding": 3, "is_polar": true, "nearest_neighbours_Å": {"Ge–S": 2.19, "Hg–S": 2.51}, "neighbours": {"Hg1, Hg3 and Hg4": "4 S at 2.51 to 2.70 Å [HgS₄, with angles of 86 to 123°]", "Hg2": "5 S (4 at 2.53 to 2.74 and 1 at 3.25 Å)", "Ge": "4 S (2 at 2.19, 1 at 2.21 and 1 at 2.22 Å) [GeS₄ tetrahedron, angles 105 to 117°]", "S1, S3 and S5": "1 Ge at 2.19 to 2.22 Å and 2 Hg at 2.56 to 2.74 Å", "S2": "1 Ge at 2.21 Å and 3 Hg (1 at 2.57, 1 at 2.65 and 1 at 3.25 Å)", "S4 and S6": "4 Hg at 2.51 to 2.63 Å"}, "shortest_distances_of_other_pairs_Å": {"Hg–Ge": 3.53, "Hg–Hg": 3.88}, "lowest_mixture_of_other_formulas": [{"formula": "HgS", "space_group": "P3_221", "share_of_atoms": 0.727, "formation_energy_eV_per_atom": -0.242, "structure_is_from": "the Materials Project"}, {"formula": "GeS2", "space_group": "I-42d", "share_of_atoms": 0.273, "formation_energy_eV_per_atom": -0.399, "structure_is_from": "the Materials Project"}], "energy_above_that_mixture_meV_per_atom": 18}, "measured": ["Measured: density 6.92 g/cm³ (low-temperature, monoclinic, X-ray density).", "Measured: density 6.88 g/cm³ (low-temperature monoclinic)."], "structure": {"cell": {"a": 12.372, "b": 7.196, "c": 12.381, "beta": 109.43}, "sites": [["Hg", "4a", 0, 0.0618, 0], ["Hg", "4a", 0.1316, 0.3007, 0.3439], ["Hg", "4a", 0.3121, 0.3803, 0.6938], ["Hg", "4a", 0.3328, 0.0965, 0.0068], ["Ge", "4a", 0.0603, 0.2358, 0.755], ["S", "4a", 0.1058, 0.484, 0.6721], ["S", "4a", 0.1358, 0.2797, 0.9417], ["S", "4a", 0.1385, 0.0083, 0.2049], ["S", "4a", 0.319, 0.2522, 0.5052], ["S", "4a", 0.3731, 0.2583, 0.2048], ["S", "4a", 0.4421, 0.2647, 0.8853]], "relaxed_in": "r²SCAN+rVV10", "before_relaxation": {"source": "a calculated one from the Materials Project", "space_group": "Cc", "cell": {"a": 12.609, "b": 7.392, "c": 12.727, "beta": 109.89}, "sites": [["Hg", "4a", 0, 0.0549, 0], ["Hg", "4a", 0.1276, 0.3017, 0.3418], ["Hg", "4a", 0.3103, 0.3767, 0.6897], ["Hg", "4a", 0.3323, 0.0941, 0.0066], ["Ge", "4a", 0.0577, 0.2287, 0.7556], ["S", "4a", 0.1067, 0.4754, 0.6789], ["S", "4a", 0.1297, 0.2715, 0.9395], ["S", "4a", 0.1341, 0.0114, 0.2051], ["S", "4a", 0.3173, 0.2504, 0.503], ["S", "4a", 0.3707, 0.2674, 0.1953], ["S", "4a", 0.4391, 0.2672, 0.8833]]}}, "notes_on_the_results": {"notes": ["With a gap as narrow as this crystal's, r²SCAN+rVV10 can put the wrong valley lowest, as it does in Ge.", "Through their 4 S, Hg1 and Hg4 each share corners with 9 Hg (Hg–S–Hg 97 to 138°) and 2 Ge. Through its 5 S, Hg2 shares an edge with 1 Ge, and corners with 10 Hg (Hg–S–Hg 99 to 138°) and 1 Ge. Through its 4 S, Hg3 shares corners with 8 Hg (Hg–S–Hg 97 to 115°) and 2 Ge. Through its 4 S, Ge shares an edge with 1 Hg, and corners with 7 Hg.", "The formation energy is relative to solid Hg, diamond Ge and orthorhombic S₈.", "The relaxed crystal is itself among the listed phases, one from the Materials Project, and the Materials Project or the COD lists a sample in its space group.", "No moments survive from a start with parallel spins.", "The band gap is direct, at Γ."], "on_the_method": {"known_error": "On compounds with a large volume per atom in our tests, it missed measured formation enthalpies by 0.06 eV per atom and volumes by 1.7% on average. Its competing phases and elements may have used any of our builds. Put on one zero, their energies agreed within 0.13 meV per atom in nine of ten, but about one magnetic run in fifty ended in another state."}}, "run_times": {"relaxation_and_ground_state": ["The learned potential PET-MAD, first guess at the structure, which DFT may not use (22 atoms): 16 s on 4 vCPUs (AMD EPYC).", "r²SCAN+rVV10 single point, 3 runs (22 atoms): from 15 s (24 k-points, spin-polarised) to 30 s (120 k-points) on 16 vCPUs (AMD EPYC), summing to 64 s.", "r²SCAN+rVV10 single point (22 atoms, 24 k-points): 25 s on 4 vCPUs (AMD EPYC).", "r²SCAN+rVV10 relaxation (22 atoms, 32 k-points, 6 steps): 27 s on 16 vCPUs (AMD EPYC).", "r²SCAN+rVV10 single point with band energies, 2 runs (22 atoms, 63 k-points): 15 s (bands at 5 k-points) and 36 s (bands at 78 k-points) on 16 vCPUs (AMD EPYC).", "r²SCAN+rVV10+SOC single point with band energies (22 atoms, 24 k-points, bands at 10 k-points): 42 s on 16 vCPUs (AMD EPYC).", "Together these used 52 vCPU-minutes."]}}